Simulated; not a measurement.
{"formula": "MgCd4S5", "space_group": "R3m", "property": "point defect", "of": {"defect": "interstitial H"}, "method": {"name": "HSE06 supercell at one k-point, with the atoms held where r²SCAN+rVV10 left them after a search in PBEsol, and corrected for its size", "program": "VASP 6.6.1, with our DFT code for the band gap and the permittivities, and pydefect 0.10.1 for the correction", "known_error": "Hydrogen's levels were 0.09 eV from measured ones on average in eight semiconductors."}, "notes": ["Charges from +1 to −1 were calculated, in a supercell of 70 atoms whose images lie 10.9 Å apart. There, at one mean-value k-point, away from Γ, VASP relaxed eleven defect structures with PBEsol, and then, with r²SCAN+rVV10, the best at each charge that the defect held. A relaxation stops, often at its first step in the second functional, once it is predicted to gain under 4 meV more in the first or 8 meV in the second, and that gain is counted. One that runs out of steps may have up to 50 meV left. The size correction (after Kumagai and Oba) uses a static permittivity of 8.2 to 8.3 by axis.", "Only its likeliest places were calculated, so a lower one may have been missed. Only the nearest neighbours are listed, so longer bonds may be left out.", "The remaining notes are on the crystal's structure and ground state.", "The gap in r²SCAN+rVV10 is typically 20 to 30% too narrow, by our tests."], "structure": {"cell": {"a": 4.108, "c": 50.325}, "sites": [["Mg", "3a", 0, 0, 0], ["Cd", "3a", 0, 0, 0.2], ["Cd", "3a", 0, 0, 0.398], ["Cd", "3a", 0, 0, 0.6008], ["Cd", "3a", 0, 0, 0.7991], ["S", "3a", 0, 0, 0.1497], ["S", "3a", 0, 0, 0.3476], ["S", "3a", 0, 0, 0.5506], ["S", "3a", 0, 0, 0.7488], ["S", "3a", 0, 0, 0.9515]], "relaxed_in": "r²SCAN+rVV10", "starting_structure": "a calculated one from the Alexandria database"}, "values": {"host_band_gap_eV": 2.39, "stable_charges": [1, -1], "transition_levels": [{"charges": "+1/-1", "above_valence_band_eV": 1.96, "below_conduction_band_eV": 0.43}]}, "ground_state": {"method": "r²SCAN+rVV10", "program": "our DFT code", "energy_above_hull_meV_per_atom": 16, "magnetic_order": "none"}, "notes_on_the_results": {"notes": ["VASP then ran HSE06 on three of the defect's structures and on the perfect cell, with the atoms held. Those are the states that were stable in r²SCAN or might become so, and the hybrid hasn't tested any other charge. The valence-band top is the perfect cell's highest level, moved by r²SCAN's step from its k-point to the true top, and the gap of 2.4 eV is HSE06's by our DFT code.", "As the Fermi level rises through the gap, the defect's charge goes from +1 to −1. (+1/−1) lies 1.96 eV above the valence-band top and 0.43 eV below the conduction-band bottom. It takes more than one electron at once (negative U), and there the charge 0 lies 0.39 eV higher by a hydrogen-like estimate.", "Counting from the valence-band top, the study from r²SCAN+rVV10's energies, in the same gap, has (+1/−1) at 1.82 eV.", "At a charge of +1, it has 1 S at 1.35 Å, and one Cd atom has moved 0.8 Å away from it. At a charge of −1, it has 3 Mg at 2.02 Å."]}, "run_times": {"this_property": ["Our DFT code, r²SCAN single point, 2 runs (10 atoms): 7 s (49 k-points) and 14 s (196 k-points) on 4 vCPUs (AMD EPYC).", "Our DFT code, r²SCAN single point with band energies, 3 runs (10 atoms): from 8 s (49 k-points, bands at 3 k-points) to 14 s (49 k-points, bands at 28 k-points) on 4 vCPUs (AMD EPYC), summing to 35 s.", "Our DFT code, HSE06 single point (10 atoms, 49 k-points): 30 s on 16 vCPUs (AMD EPYC).", "Our DFT code, r²SCAN DFPT Γ-point phonons, permittivity and Born charges with their ground state (10 atoms, 100 k-points, further k-points of its own for the field's response): 67 s on 16 vCPUs (AMD EPYC).", "pydefect, finite-size charge corrections, 17 runs: 2 to 4 s each on 4 vCPUs, summing to 41 s.", "Its runs, timed or not, include those on the perfect crystal, and the semilocal search for the defect's structures."]}}